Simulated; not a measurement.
{"formula": "ZrSnSi2O7", "space_group": "C2", "property": "electronic permittivity and Born charges", "method": {"name": "HSE06 perturbation theory, with the ions held, on the structure from r²SCAN", "program": "dft", "known_error": "In our tests of HSE06 on 19 crystals without moments, the electronic permittivity was typically 2% from the measured one, and at worst 35% too low."}, "notes": ["The indices and the reflectance, at normal incidence, hold well below the gap and above the vibrations, and the polarisability is by Clausius and Mossotti's relation. A single permittivity is a mean over directions, and the single index and the reflectance follow from the mean electronic permittivity. The principal indices are listed lowest first, and the birefringence is their spread.", "Tensors have x along a and y in the plane of a and b, and a Born tensor is that of the atom at its site's listed position, with a row for each direction of the field. An element's sites are numbered in the structure's order.", "The structure's stability wasn't tested in HSE06.", "The values leave out spin–orbit coupling.", "The remaining notes are on the crystal's structure and ground state.", "The gap in r²SCAN is typically 20 to 30% too narrow, by our tests."], "structure": {"cell": {"a": 7.02, "b": 8.729, "c": 4.664, "beta": 100.35}, "sites": [["Zr", "2a", 0, 0, 0], ["Sn", "2a", 0, 0.3923, 0], ["Si", "4c", 0.2116, 0.6828, 0.4285], ["O", "2b", 0, 0.6304, 0.5], ["O", "4c", 0.1375, 0.1949, 0.2633], ["O", "4c", 0.1836, 0.8407, 0.2375], ["O", "4c", 0.2082, 0.0462, 0.7556]], "relaxed_in": "r²SCAN", "starting_structure": "a calculated one from the Open Quantum Materials Database"}, "values": {"electronic_permittivity": 3.72, "refractive_index": 1.93, "principal_refractive_indices": [1.865, 1.936, 1.986], "birefringence": 0.121, "reflectance_below_the_gap": 0.101, "electronic_polarisability_Å3_per_formula_unit": 16.0, "electronic_permittivity_tensor": [[3.94, 0, 0], [0, 3.75, 0], [0, 0, 3.48]], "born_charges_e": [{"site": "Zr", "mean": 5.18, "tensor": [[5.89, 0, -0.28], [0, 5.31, 0], [-0.07, 0, 4.34]]}, {"site": "Sn", "mean": 3.4, "tensor": [[3.91, 0, 0.67], [0, 3.67, 0], [0.64, 0, 2.62]]}, {"site": "Si", "mean": 3.81, "tensor": [[3.66, -0.19, 0.09], [-0.02, 3.64, -0.03], [-0.08, -0.11, 4.12]]}, {"site": "O1", "mean": -2.18, "tensor": [[-3.18, 0, 0.54], [0, -1.6, 0], [0.51, 0, -1.75]]}, {"site": "O2", "mean": -2.32, "tensor": [[-1.67, 0.08, -0.89], [0.09, -2.6, 0.2], [-0.94, 0.3, -2.67]]}, {"site": "O3", "mean": -2.35, "tensor": [[-2.29, 0.6, -0.26], [0.54, -2.76, 1.1], [-0.06, 1.02, -1.99]]}, {"site": "O4", "mean": -2.35, "tensor": [[-3.01, -0.22, 0.59], [0, -1.97, 0.81], [0.53, 0.81, -2.06]]}]}, "ground_state": {"method": "r²SCAN", "program": "dft", "energy_above_hull_meV_per_atom": 100, "magnetic_order": "none"}, "run_times": {"this_property": ["HSE06 single point (11 atoms, 24 k-points): 9 s on 16 vCPUs (Intel Xeon).", "HSE06 DFPT permittivity and Born charges with their ground state (11 atoms, 24 k-points, further k-points of its own for the field's response): 79 s on 16 vCPUs (Intel Xeon).", "Together these used 23 vCPU-minutes."]}}